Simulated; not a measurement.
{"title": "A matched pair for the selective deposition of Mo: MoO₂Cl₂, with SiMe₃(NMe₂) as the inhibitor, on O-covered Mo and on HfO₂", "precursor": "MoO₂Cl₂ [dichlorodioxomolybdenum]", "inhibitor": "SiMe₃(NMe₂) [(dimethylamino)trimethylsilane]", "co-reactant": "H₂ [hydrogen]", "series": ["Selective deposition: MoO₂Cl₂ [dichlorodioxomolybdenum], after SiMe₃(NMe₂) [(dimethylamino)trimethylsilane], on two surfaces. The first is each member in turn, and the second is amorphous HfO₂ with 6.7 OH per nm²"], "method": "Plane-wave PAW DFT, on periodic slabs. Learned potentials quenched any glass and proposed the poses and paths, and r²SCAN+rVV10 refined the lowest, so it gives the structures, bond lengths and charges. The other functionals' energies are single points on those structures, with hybrids only where the slab has a gap. A lower pose or path may exist, and only a few sorts of first reaction were searched. On a layer those were up to three sorts at what is left of the surface, and one attack on the inhibitor.", "known_errors": "Such calculations failed our test of whether they predict a measured selectivity. A kinetic rule, which we fixed beforehand, turned their energies into a call of growth on one surface, on the other, or with no selectivity. It was right for 22 of 50 published cases (44%), where always saying “no selectivity” is right for 25. Of the 25 selective cases it got 6 and had 3 backwards, and it called 9 of the other 25 selective. Where all the functionals agreed it was right for 19 of 38. On 24 further cases it got 11, as does that same guess. This tests the slabs, the energies and that rule together, and says nothing of any one energy's accuracy. The simpler comparisons of rates that are given here weren't tested themselves, and neither they nor the methods' agreement should be read as a forecast of whether or where a film grows. Each surface is one small, ideal patch, which is taken to stay as it is. A rate is that of the most reactive site that was found, however scarce, so a face with few such sites can seem as reactive as one with many. Steps, grain boundaries, dirt, later reactions, the precursor's decomposition in the gas and the growth of nuclei are left out, so a ratio of first steps' rates isn't a film's selectivity. This method's transition states missed our check against measurements: r²SCAN+rVV10 put 18 of 19, mostly of small molecules on silicon and metals, lower against the gas than experiments do, and was off by 0.38 eV on average (76% of their mean size, or 3.7 decades in a rate at 250 °C), and rev-vdW-DF2 by 0.30 eV (59%). A second check judged r²SCAN+rVV10's mean errors by pass marks that we fixed beforehand. Its measurements are mostly of small molecules, and its desorptions mostly of weakly bound ones, near 200 K. The 55 free-energy barriers to desorption from metals were 22% off, mostly too high, which passes, but is no better than guessing one value for all (rev-vdW-DF2 was 30% off, mostly too low, and misses). Without Au and Ag r²SCAN+rVV10's error is 32%, which would miss. The 31 on bare oxides and graphite were 18% off, which passes (rev-vdW-DF2 was 29% off, and misses). The 20 prefactors of desorption were 1.5 decades off, mostly too high, which only just passes, but is no better than guessing one value for all. The 16 free-energy barriers to a first reaction on metals were 26% off, mostly too low, which misses (rev-vdW-DF2 was 26% off, mostly too low, and misses). The 14 free-energy barriers to a layer's decomposition on metals were 51% off, mostly too high, which misses, and is no better than guessing one value for all (rev-vdW-DF2 was 50% off, and misses). The worst was four times too high, in a perfect layer that left its fragments no free site, and 3 more layers gave no value. The 10 chances that a precursor reacts at a collision were 4.2 decades off, too high in 8, which misses, and is no better than guessing one value for all (rev-vdW-DF2 was 4.0 decades off, too high in 8, and misses). About half of those references are our estimates from the dose that saturates a face, whereas the calculation is for its best site. The 12 chances that H₂ or CH₄ reacts at a collision with a metal were 1.6 decades off, too high in 12, which passes (rev-vdW-DF2 was 1.0 decades off, too high in 10, and passes). The 43 full layers' densities were 27% off, which misses. On metals the outcome was right for 42 of 43 molecules that react on heating, and 18 of 27 that leave whole, which misses. Another 5 of its slowest cases hadn't ended. No rate was checked for a precursor of Mo, Ru or Hf, on a native oxide, or for any precursor on a layer.", "definitions": "Energies are electronic ones, in eV, with no zero-point term. A binding energy, a top and a reaction energy count from the surface and the molecule apart, and are negative where they lie lower. A reaction's top is its highest saddle, or what stands in for one, and its products may lie higher still. Its barrier is that top above the whole molecule's bound state, as it's given. No barrier was searched between that state and the gas or a path's start, so the desorption barrier is taken as the binding's size. A reaction's values are those of the site where its path was followed, and its product may lie lower at another. A table of the fastest reaction's rates takes each method's own fastest at each temperature. But on a layer each reaction's way in from the gas was followed too, and gives the top where it's the harder step. A layer's loss counts from the intact layer, with any co-reactant apart. It's that of one of the better-held molecules, so a weaker one may go sooner, and the last ones later. A method that has no value for it is given r²SCAN+rVV10's in the fates. Those and the uptakes are a freshly dosed layer's, before any co-reactant. A star marks what is bound to the surface, and ·H a molecule or ligand that has taken up a hydrogen.", "rates": {"about": "Rates are by transition-state theory, from each named method's energies on r²SCAN+rVV10's structures, with a value for each temperature. The spread is the range of the methods' logarithms. rev-vdW-DF2 and optB88-vdW are close kin, so their agreement shows little. Gases are ideal, with their translation, rigid rotation, symmetry number and spin. Calculated vibrations are r²SCAN+rVV10's harmonic ones, of the whole molecule and of the surface's light atoms that it engages. A small imaginary one counts as real, and any under 50 cm⁻¹ is raised to that. Vibrations from the clean face are r²SCAN+rVV10's harmonic ones for the same sort of state without the inhibitor, so they leave out any entropy that crowding takes. Estimated vibrations come from a rule of ours, which turns a gas's rigid motions into soft vibrations and is fitted to calculated ones, so their prefactors are only typical ones. On 919 calculated states, most of them outside that fit, it misses the free energy's thermal part by 12% on average (about 13-fold in a rate at 280 °C), and by far more with bulky ligands, so it's shifted to match a like calculated state where there is one. Every site is taken to cover 0.2 nm², to match the calculated one, to ignore its neighbours and to trap each molecule that strikes it while it's empty. Desorption follows from that by detailed balance. “At once” marks a constant over kT/h, about 10¹³ s⁻¹, where this theory fails and no spread is given. A reaction's rate is how fast an unreacted site is converted for good, if that were its only reaction. A product can fall back until its by-product leaves, or until a further step uses it up, which is assumed to take a second. Only the time that a site spends unreacted is counted, so a rate can exceed that step's. A layer's group that leaves as a molecule counts as lost only once it's in the gas. An H atom that splits off an arriving molecule on a metal is assumed not to return. The rate includes the wait for a molecule, so it can't exceed the collisions, and methods that all reach that limit may still differ on the barrier. Tunnelling, other conformers and a weakly bound molecule's free gliding are left out, so the spread isn't the whole error. These are single steps on an ideal face, and not rates of growth.", "celsius": [250, 400, 550], "pressures_Pa": {"precursor": 10, "inhibitor": 100, "co-reactant": 100}}, "surfaces": {"O-covered Mo": {"is": "Mo(110), with half a layer of O in threefold hollows (2×1)", "note": "The pattern of O is borrowed from W(110).", "work_function_eV": {"r²SCAN+rVV10": 5.17}}, "HfO₂": {"is": "amorphous HfO₂ with 6.7 OH per nm²", "note": "This is one patch of 1.2 nm² of one glass, whose sites differ from each other and from other patches'.", "slab's_band_edges_from_the_vacuum_eV": {"r²SCAN+rVV10": {"highest_filled": -5.69, "lowest_empty": -1.4}, "HSE06-D3(BJ)": {"highest_filled": -6.39, "lowest_empty": -1.07}}}}, "precursor_on_the_clean_surfaces": {"O-covered Mo": {"cell": "1.12 nm², 72 atoms before the gas, 3×3 k-points and 540 eV", "doubts": ["Some of these results are doubtful; see the notes after them."], "whole_molecule": {"held_by": "2 bonds between its Mo and the face's Mo, 5 bonds between its O and the face's Mo and 1 bond between its Mo and the face's O", "shortest_distances_Å": {"its Mo to the face's Mo": 2.63, "its O to the face's Mo": 2.04, "its Mo to the face's O": 2.09}, "its_most_stretched_bond": "Mo–O, by 23%", "bader_charge_of_the_bound_molecule_e": -0.87, "binding_energy_eV": {"r²SCAN+rVV10": -2.54, "rev-vdW-DF2": -2.13, "optB88-vdW": -2.18, "spread": "0.41 eV (16%)"}, "vibrations": "calculated", "desorption": {"log10_prefactor_per_second_at_400_C": 17.9, "log10_rate_constant_per_second": {"r²SCAN+rVV10": [-5.4, -0.1, 3.1], "rev-vdW-DF2": [-1.4, 2.9, 5.6], "optB88-vdW": [-1.9, 2.5, 5.3], "spread": [4.0, 3.0, 2.5]}}}, "fastest_reaction_by_r²SCAN+rVV10_at_400_C": {"equation": "MoO₂Cl₂ → MoO₂Cl* + Cl* (one of its paths)", "doubts": ["Some of these results are doubtful; see the notes after them."], "sort": "scission of its Mo–Cl bond", "lengths_at_its_top_Å": {"Mo–Cl, parting": 2.5}, "bader_charge_of_the_gas's_atoms_at_its_end_e": -1.42, "reaction_energy_eV": {"r²SCAN+rVV10": -3.1, "rev-vdW-DF2": -2.6, "optB88-vdW": -2.51, "spread": "0.59 eV (19%)"}, "vibrations": "calculated and estimated", "log10_prefactor_per_second_at_400_C": 13.3, "notes_on_the_results": {"doubts": ["By r²SCAN+rVV10 at 400 °C its product mostly falls back, so its rate rests on the assumed further step, and would be higher if that is quicker.", "Its top has no imaginary vibration among the atoms that were moved, so it's very flat, or needs more of the face to move.", "Its reaction energy is that of a lower form of the product, to which no way was calculated."]}}, "other_reactions": [{"equation": "MoO₂Cl₂ → MoO₂Cl* + Cl* (one of its paths)", "doubts": ["Some of these results are doubtful; see the notes after them."], "r²SCAN+rVV10": {"reaction_energy_eV": -2.76}, "notes_on_the_results": {"doubts": ["At 400 °C its product mostly falls back.", "Another proposed path, which might be lower, came to nothing in DFT."]}}, {"equation": "MoO₂Cl₂ → MoOCl₂* + O*", "doubts": ["Some of these results are doubtful; see the notes after them."], "r²SCAN+rVV10": {"reaction_energy_eV": -2.68}, "notes_on_the_results": {"doubts": ["At 400 °C its product mostly falls back.", "One of its bonds parts where no saddle was located, so its saddle is that of another stage."]}}], "notes_on_the_results": {"doubts": ["The bound molecule has a bond far longer than in the gas (Mo–O, by 23%), so it's only loosely called whole."]}}, "HfO₂": {"cell": "1.19 nm², 105 atoms before the gas, 1×1 k-points and 540 eV", "doubts": ["Some of these results are doubtful; see the notes after them."], "whole_molecule": {"held_by": "2 bonds between its Mo and the face's O, 1 bond between its O and the face's Hf, 1 hydrogen bond between its Cl and the face's H and 1 hydrogen bond between its O and the face's H", "shortest_distances_Å": {"its Mo to the face's O": 2.07, "its O to the face's Hf": 2.21, "its Cl to the face's H": 2.14}, "its_most_stretched_bond": "Mo–Cl, by 9%", "bader_charge_of_the_bound_molecule_e": -0.22, "binding_energy_eV": {"r²SCAN+rVV10": -1.92, "rev-vdW-DF2": -1.5, "optB88-vdW": -1.7, "HSE06-D3(BJ)": -1.88, "ωB97M-V": -1.86, "spread": "0.42 eV (22%)"}, "vibrations": "calculated", "desorption": {"log10_prefactor_per_second_at_400_C": 18.1, "log10_rate_constant_per_second": {"r²SCAN+rVV10": [0.8, 4.7, 7.1], "rev-vdW-DF2": [4.8, 7.8, 9.7], "optB88-vdW": [3.0, 6.4, 8.5], "HSE06-D3(BJ)": [1.3, 5.0, 7.4], "ωB97M-V": [1.4, 5.1, 7.5], "spread": [4.0, 3.1, 2.6]}}}, "fastest_reaction_by_r²SCAN+rVV10_at_400_C": {"equation": "O–H* + MoO₂Cl₂ → O–MoO₂Cl* + HCl", "doubts": ["Some of these results are doubtful; see the notes after them."], "sort": "exchange of its Cl with the face's O–H", "lengths_at_its_top_Å": {"O–H, parting": 1.37, "H–Cl, forming": 1.44, "Mo–O, forming": 1.89}, "reaction_energy_with_the_by_product_in_the_gas_eV": {"r²SCAN+rVV10": -1.02, "rev-vdW-DF2": -0.77, "optB88-vdW": -0.89, "HSE06-D3(BJ)": -1.1, "ωB97M-V": -1.01, "spread": "0.33 eV (32%)"}, "the_same_with_the_product_settled_to_a_lower_form_which_the_rates_do_not_use_eV": {"r²SCAN+rVV10": -1.22, "rev-vdW-DF2": -0.93, "optB88-vdW": -1.05, "HSE06-D3(BJ)": -1.31, "ωB97M-V": -1.21, "spread": "0.38 eV (31%)"}, "desorption_barrier_of_the_by_product_eV": {"r²SCAN+rVV10": 0.36, "rev-vdW-DF2": 0.33, "optB88-vdW": 0.36, "HSE06-D3(BJ)": 0.38, "ωB97M-V": 0.28, "spread": "0.10 eV (28%)"}, "vibrations": "calculated", "log10_prefactor_per_second_at_400_C": 12.4, "notes_on_the_results": {"doubts": ["An approximate top stands in for its transition state, so its rate is rough.", "Its top is a saddle that a separate search of ours found, and wasn't converged again here."]}}, "other_reactions": [{"equation": "MoO₂Cl₂ → MoO₂Cl* + Cl*", "doubts": ["Some of these results are doubtful; see the notes after them."], "r²SCAN+rVV10": {"reaction_energy_eV": -1.87}, "notes_on_the_results": {"doubts": ["At 400 °C its product mostly falls back.", "One of its bonds parts where no saddle was located, so its saddle is that of another stage.", "Its saddle is very loose, or another motion's."]}}, {"equation": "O–H* + MoO₂Cl₂ → O–MoOCl₂(OH)*", "doubts": ["Some of these results are doubtful; see the notes after them."], "r²SCAN+rVV10": {"reaction_energy_eV": -1.96}, "notes_on_the_results": {"doubts": ["At 400 °C its product mostly falls back.", "Its reaction energy is that of a lower form of the product, to which no way was calculated."]}}], "notes_on_the_results": {"doubts": ["D3's coefficients for Mo switch near these structures, by a step of about 0.09 eV for each such atom, so HSE06-D3(BJ)'s values are less sure."]}}}, "inhibitor_on_the_clean_surfaces": {"O-covered Mo": {"cell": "1.12 nm², 72 atoms before the gas, 3×3 k-points and 540 eV", "whole_molecule": {"held_by": "no bond or hydrogen bond, going by distances", "shortest_distances_Å": {"its N to the face's Mo": 2.72}, "its_most_stretched_bond": "Si–N, by 5%", "bader_charge_of_the_bound_molecule_e": 0.1, "binding_energy_eV": {"r²SCAN+rVV10": -0.93, "rev-vdW-DF2": -0.72, "optB88-vdW": -0.9, "spread": "0.21 eV (23%)"}, "vibrations": "calculated", "desorption": {"log10_prefactor_per_second_at_400_C": 18.8, "log10_rate_constant_per_second": {"r²SCAN+rVV10": [11.3, 13.0, "at once"], "rev-vdW-DF2": ["at once", "at once", "at once"], "optB88-vdW": [11.5, "at once", "at once"]}}}, "fastest_reaction_by_r²SCAN+rVV10_at_400_C": {"equation": "SiMe₃(NMe₂) → C₅H₁₄NSi* + H*, by C–H scission, on the face's metal atoms", "doubts": ["Some of these results are doubtful; see the notes after them."], "sort": "scission of one of its C–H bonds on the face's metal atoms", "lengths_at_its_top_Å": {"C–H, parting": 1.98}, "bader_charge_of_the_gas's_atoms_at_its_end_e": 0.09, "vibrations": "calculated", "log10_prefactor_per_second_at_400_C": 14.8, "notes_on_the_results": {"doubts": ["By r²SCAN+rVV10 at 400 °C its H could return within a second, so its rate holds only if that H is carried off.", "Its reaction energy is that of a lower form of the product, to which no way was calculated."]}}, "other_reactions": [{"equation": "SiMe₃(NMe₂) → SiMe₃* + NMe₂*", "notes_on_the_results": {"doubts": ["At 400 °C its product mostly falls back."]}}]}, "HfO₂": {"cell": "1.19 nm², 105 atoms before the gas, 1×1 k-points and 540 eV", "whole_molecule": {"held_by": "1 bond between its N and the face's Hf", "shortest_distances_Å": {"its N to the face's Hf": 2.73}, "its_most_stretched_bond": "Si–N, by 4%", "bader_charge_of_the_bound_molecule_e": 0.02, "binding_energy_eV": {"r²SCAN+rVV10": -1.17, "rev-vdW-DF2": -0.89, "optB88-vdW": -1.18, "HSE06-D3(BJ)": -1.27, "ωB97M-V": -1.31, "spread": "0.42 eV (36%)"}, "vibrations": "calculated", "desorption": {"log10_prefactor_per_second_at_400_C": 19.1, "log10_rate_constant_per_second": {"r²SCAN+rVV10": [9.3, 11.5, 12.9], "rev-vdW-DF2": [12.1, "at once", "at once"], "optB88-vdW": [9.3, 11.5, 12.8], "HSE06-D3(BJ)": [8.4, 10.8, 12.3], "ωB97M-V": [8.0, 10.5, 12.0], "spread": [4.1, null, null]}}}, "fastest_reaction_by_r²SCAN+rVV10_at_400_C": {"equation": "O–H* + SiMe₃(NMe₂) → O–SiMe₃* + HNMe₂", "sort": "exchange of its NMe₂ with the face's O–H", "lengths_at_its_top_Å": {"O–H, parting": 1.67, "H–N, forming": 1.04, "Si–O, forming": 1.85}, "reaction_energy_with_the_by_product_in_the_gas_eV": {"r²SCAN+rVV10": -0.96, "rev-vdW-DF2": -0.85, "optB88-vdW": -0.94, "HSE06-D3(BJ)": -1.02, "ωB97M-V": -0.95, "spread": "0.17 eV (18%)"}, "desorption_barrier_of_the_by_product_eV": {"r²SCAN+rVV10": 0.95, "rev-vdW-DF2": 0.84, "optB88-vdW": 1.01, "HSE06-D3(BJ)": 0.97, "ωB97M-V": 0.93, "spread": "0.17 eV (18%)"}, "vibrations": "calculated", "log10_prefactor_per_second_at_400_C": 11.7}, "other_reactions": [{"equation": "SiMe₃(NMe₂) → SiMe₃* + NMe₂*, with further changes of bonds", "doubts": ["Some of these results are doubtful; see the notes after them."], "notes_on_the_results": {"doubts": ["Bonds other than its own changed too, and the energies include that.", "Its reaction energy is that of a lower form of the product, to which no way was calculated."]}}]}}, "inhibitor_layers": {"O-covered Mo": {"form": "a layer of SiC₃H₉ and C₂H₆N from SiMe₃(NMe₂), held by Si–O bonds (SiMe₃(NMe₂) → SiC₃H₉* + C₂H₆N*)", "doubts": ["Some of these results are doubtful; see the notes after them."], "molecules_in_the_cell": 2, "molecules_per_nm2": 1.1, "height_Å": 3.8, "bonds_to_the_face_of_its_largest_fragment": {"Si–O": {"for_each_molecule": 1.0, "mean_Å": 1.7}}, "share_of_the_face_hidden_from_above": 0.6, "widest_opening_from_above_Å": 3.1, "widest_opening_with_one_missing_Å": 8.4, "energy_of_adding_the_first_eV": {"r²SCAN+rVV10": -2.2, "rev-vdW-DF2": -1.95, "optB88-vdW": -2.1, "spread": "0.25 eV (11%)"}, "loss_by_heat": {"equation": "C₃H₉Si* → CH₃* + C₂H₆Si*", "doubts": ["Only the scission of one of each molecule's Si–C bonds was searched. Its other bonds may part far sooner.", "Some of these results are doubtful; see the notes after them."], "reaction_energy_eV": {"r²SCAN+rVV10": 0.81, "rev-vdW-DF2": 0.81, "optB88-vdW": 0.94, "spread": "0.13 eV (16%)"}, "vibrations": "estimated", "log10_rate_of_crossing_its_top_per_molecule_per_second": {"r²SCAN+rVV10": [-9.1, -4.1, -0.9], "rev-vdW-DF2": [-8.1, -3.3, -0.2], "optB88-vdW": [-9.0, -3.9, -0.7], "spread": [1.0, 0.8, 0.7]}, "notes_on_the_results": {"doubts": ["By r²SCAN+rVV10 at 400 °C its product mostly falls back, so its rate of crossing is an upper limit on its decomposing by this path.", "Its top has no imaginary vibration among the atoms that were moved, so it's very flat, or needs more of the face to move.", "In C₃H₉Si* → CH₃* + C₂H₆Si* nothing was followed to the gas. Its products lie where the path ended, which may be far above their lowest places. So the molecule may decompose nearly as fast as it crosses that top."]}}, "notes_on_the_results": {"doubts": ["Its first molecule's energy is -2.20 eV in r²SCAN+rVV10, where the separate calculation of its reactions on the clean face gave -1.70, at another site or in another pose or cell."]}}, "HfO₂": {"height_Å": 3.5, "bonds_to_the_face": {"Si–O": {"for_each_molecule": 1.0, "mean_Å": 1.66}}, "share_of_the_face_hidden_from_above": 0.76, "widest_opening_from_above_Å": 3.5, "widest_opening_with_one_missing_Å": 5.1, "face's_protons_left_in_the_cell": {"O–H": 5}, "energy_of_adding_the_first_eV": {"r²SCAN+rVV10": -1.02, "rev-vdW-DF2": -0.89, "optB88-vdW": -1.01, "HSE06-D3(BJ)": -1.08, "ωB97M-V": -1.03, "spread": "0.19 eV (19%)"}, "loss_by_heat": {"equation": "C₃H₉OSi* + H* → C₃H₁₀OSi", "note": "In r²SCAN+rVV10 its top is crossed far faster than this, and the rate is set by the escape of what leaves.", "reaction_energy_with_the_by_product_adsorbed_eV": {"r²SCAN+rVV10": 0.79, "rev-vdW-DF2": 0.72, "optB88-vdW": 0.72, "HSE06-D3(BJ)": 0.78, "ωB97M-V": 0.82, "spread": "0.10 eV (13%)"}, "reaction_energy_with_the_by_product_in_the_gas_eV": {"r²SCAN+rVV10": 2.28, "rev-vdW-DF2": 2.02, "optB88-vdW": 2.25, "HSE06-D3(BJ)": 2.31, "ωB97M-V": 2.36, "spread": "0.34 eV (15%)"}, "vibrations": "calculated", "log10_rate_per_molecule_per_second": {"r²SCAN+rVV10": [-2.8, 1.8, 4.7], "rev-vdW-DF2": [-0.3, 3.8, 6.3], "optB88-vdW": [2.0, 4.9], "HSE06-D3(BJ)": [-3.1, 1.6, 4.5], "ωB97M-V": [-3.6, 1.2, 4.2]}}, "loss_by_H₂": {"equation": "C₃H₉OSi* + H₂ → C₃H₁₀OSi + H*", "reaction_energy_with_the_by_product_in_the_gas_eV": {"r²SCAN+rVV10": 2.01, "rev-vdW-DF2": 1.93, "optB88-vdW": 2.15, "HSE06-D3(BJ)": 1.98, "ωB97M-V": 1.98, "spread": "0.22 eV (11%)"}, "vibrations": "calculated", "log10_rate_per_molecule_per_second": {"r²SCAN+rVV10": [-12.2, -8.9, -6.7], "rev-vdW-DF2": [-12.3, -8.9, -6.8], "optB88-vdW": [-12.9, -9.3, -7.1], "HSE06-D3(BJ)": [-12.2, -8.8, -6.7], "ωB97M-V": [-13.1, -9.6, -7.3], "spread": [0.9, 0.8, 0.6]}}}}, "precursor_on_a_full_layer": {"O-covered Mo": {"note": "These take the layer as given, though r²SCAN+rVV10 doesn't show it to stay at 400 or 550 °C.", "cell": "1.82 nm², with 161 atoms in the slab and its layer, 2×2 k-points and a cutoff of 540 eV", "doubts": ["Some of these results are doubtful; see the notes after them."], "not_searched": ["No further reaction was searched, since in the learned potential the precursor reacts freely with the face itself."], "whole_molecule": {"held_by": "bonding of its Mo to the face's Mo, bonding of its O to the face's Mo, bonding of its Cl to the face's Mo and bonding of its Mo to the face's O", "shortest_distances_Å": {"its O to the face's Mo": 2.05, "its Mo to the face's Mo": 2.6}, "height_of_its_Mo_above_the_undisturbed_layer's_highest_heavy_atom_Å": -1.4, "bader_charge_of_the_bound_molecule_e": -1.1, "binding_energy_eV": {"r²SCAN+rVV10": -2.44, "rev-vdW-DF2": -2.09, "optB88-vdW": -2.17, "spread": "0.35 eV (14%)"}, "vibrations": "estimated", "desorption": {"log10_prefactor_per_second_at_400_C": 17.8, "log10_rate_constant_per_second": {"r²SCAN+rVV10": [-5.0, 0.1, 3.3], "rev-vdW-DF2": [-1.6, 2.7, 5.5], "optB88-vdW": [-2.4, 2.1, 5.0], "spread": [3.4, 2.6, 2.2]}}}, "notes_on_the_results": {"doubts": ["The search moved inhibitors by up to 1.9 Å across the face, and the energies include that. No barrier to those moves was calculated, so the layer may block more than this shows."]}}, "HfO₂": {"note": "These take the layer as given, though r²SCAN+rVV10 doesn't show it to stay at 400 or 550 °C.", "cell": "1.19 nm², with 141 atoms in the slab and its layer, 1×1 k-points and a cutoff of 540 eV", "not_searched": ["The clean face's reaction O–H* + MoO₂Cl₂ → O–MoOCl₂(OH)* wasn't searched here."], "whole_molecule": {"held_by": "bonding of its Mo to the face's O and hydrogen bonding of its O to the face's H", "shortest_distances_Å": {"its O to the face's H": 1.75, "its Mo to the face's O": 2.07}, "height_of_its_Mo_above_the_undisturbed_layer's_highest_heavy_atom_Å": -3.2, "bader_charge_of_the_bound_molecule_e": -0.25, "binding_energy_eV": {"r²SCAN+rVV10": -1.19, "rev-vdW-DF2": -0.83, "optB88-vdW": -1.09, "HSE06-D3(BJ)": -1.43, "spread": "0.60 eV (50%)"}, "vibrations": "estimated", "desorption": {"log10_prefactor_per_second_at_400_C": 17.8, "log10_rate_constant_per_second": {"r²SCAN+rVV10": [6.8, 9.2, 10.8], "rev-vdW-DF2": [10.3, 12.0, 13.0], "optB88-vdW": [7.7, 10.0, 11.4], "HSE06-D3(BJ)": [4.5, 7.5, 9.4], "spread": [5.8, 4.5, 3.6]}}}, "fastest_reaction_by_r²SCAN+rVV10_at_400_C": {"equation": "O–H* + MoO₂Cl₂ → O–MoO₂Cl* + HCl", "doubts": ["Some of these results are doubtful; see the notes after them."], "sort": "exchange of its Cl with the face's O–H", "lengths_at_its_top_Å": {"O–H, parting": 2.22, "H–Cl, forming": 1.3, "Mo–O, forming": 1.89}, "reaction_energy_with_the_by_product_in_the_gas_eV": {"r²SCAN+rVV10": -0.33, "rev-vdW-DF2": -0.16, "optB88-vdW": -0.36, "HSE06-D3(BJ)": -0.64, "spread": "0.48 eV (145%)"}, "vibrations": "calculated and from the clean face and estimated", "log10_prefactor_per_second_at_400_C": 13.2, "notes_on_the_results": {"doubts": ["Its saddle wasn't followed down to the reactants and the products.", "In the learned potential its products didn't keep the equation's bonds while they lay together on the surface, so only their energy apart is given.", "Other bonds changed too, or an inhibitor was pushed up, and the energies include that."]}}, "other_reactions": [{"equation": "MoO₂Cl₂ → MoO₂Cl* + Cl*", "doubts": ["Some of these results are doubtful; see the notes after them."], "notes_on_the_results": {"doubts": ["At 400 °C its product mostly falls back.", "Other bonds changed too, or an inhibitor was pushed up, and the energies include that."]}}, {"equation": "O–[C₃H₉Si]* + MoO₂Cl₂ → O–MoOCl₂(O[C₃H₉Si])*, where the inhibitor's group is in square brackets", "doubts": ["Some of these results are doubtful; see the notes after them."], "notes_on_the_results": {"doubts": ["At 400 °C its product mostly falls back.", "Its saddle wasn't followed down to the reactants and the products."]}}]}}, "precursor_on_a_layer_with_one_molecule_missing": {"O-covered Mo": {"note": "These take the layer as given, though r²SCAN+rVV10 doesn't show it to stay at 400 or 550 °C.", "cell": "1.82 nm², with 139 atoms in the slab and its layer, 2×2 k-points and a cutoff of 540 eV", "not_searched": ["No further reaction was searched, since in the learned potential the precursor reacts freely with the face itself."], "whole_molecule": {"held_by": "bonding of its Mo to the face's O, bonding of its O to the face's Mo and bonding of its Mo to the face's Mo", "shortest_distances_Å": {"its O to the face's Mo": 2.05, "its Mo to the face's O": 2.04}, "height_of_its_Mo_above_the_undisturbed_layer's_highest_heavy_atom_Å": -1.1, "bader_charge_of_the_bound_molecule_e": -0.74, "binding_energy_eV": {"r²SCAN+rVV10": -2.59, "rev-vdW-DF2": -2.23, "optB88-vdW": -2.35, "spread": "0.36 eV (14%)"}, "vibrations": "estimated", "desorption": {"log10_prefactor_per_second_at_400_C": 17.8, "log10_rate_constant_per_second": {"r²SCAN+rVV10": [-6.4, -1.0, 2.4], "rev-vdW-DF2": [-3.0, 1.7, 4.6], "optB88-vdW": [-4.1, 0.8, 3.9], "spread": [3.4, 2.7, 2.2]}}}, "fastest_reaction_by_r²SCAN+rVV10_at_400_C": {"equation": "MoO₂Cl₂ → MoO₂Cl* + Cl*", "doubts": ["Some of these results are doubtful; see the notes after them."], "sort": "scission of its Mo–Cl bond", "lengths_at_its_top_Å": {"Mo–Cl, parting": 2.55}, "reaction_energy_eV": {"r²SCAN+rVV10": -2.56, "rev-vdW-DF2": -2.23, "optB88-vdW": -2.23, "spread": "0.33 eV (13%)"}, "vibrations": "from the clean face and estimated", "log10_prefactor_per_second_at_400_C": 13.2, "notes_on_the_results": {"doubts": ["By r²SCAN+rVV10 at 400 °C its product mostly falls back, so its rate rests on the assumed further step, and would be higher if that is quicker.", "Its saddle wasn't followed down to the reactants and the products."]}}}, "HfO₂": {"note": "These take the layer as given, though r²SCAN+rVV10 doesn't show it to stay at 400 or 550 °C.", "cell": "1.19 nm², with 129 atoms in the slab and its layer, 1×1 k-points and a cutoff of 540 eV", "doubts": ["Some of these results are doubtful; see the notes after them."], "not_searched": ["The clean face's reaction O–H* + MoO₂Cl₂ → O–MoOCl₂(OH)* wasn't searched here."], "whole_molecule": {"held_by": "bonding of its Mo to the face's O, bonding of its O to the face's Hf and hydrogen bonding of its Cl to the face's H", "shortest_distances_Å": {"its Mo to the face's O": 2.08, "its O to the face's Hf": 2.37}, "height_of_its_Mo_above_the_undisturbed_layer's_highest_heavy_atom_Å": -3.4, "bader_charge_of_the_bound_molecule_e": -0.22, "binding_energy_eV": {"r²SCAN+rVV10": -1.61, "rev-vdW-DF2": -1.21, "optB88-vdW": -1.47, "HSE06-D3(BJ)": -1.74, "spread": "0.53 eV (33%)"}, "vibrations": "estimated", "desorption": {"log10_prefactor_per_second_at_400_C": 18.7, "log10_rate_constant_per_second": {"r²SCAN+rVV10": [3.4, 6.8, 9.0], "rev-vdW-DF2": [7.2, 9.8, 11.4], "optB88-vdW": [4.7, 7.8, 9.8], "HSE06-D3(BJ)": [2.1, 5.8, 8.1], "spread": [5.1, 4.0, 3.3]}}}, "fastest_reaction_by_r²SCAN+rVV10_at_400_C": {"equation": "O–H* + MoO₂Cl₂ → O–MoO₂Cl* + HCl", "sort": "exchange of its Cl with the face's O–H", "lengths_at_its_top_Å": {"O–H, parting": 1.11, "H–Cl, forming": 1.7, "Mo–O, forming": 1.92}, "reaction_energy_with_the_by_product_in_the_gas_eV": {"r²SCAN+rVV10": -0.74, "rev-vdW-DF2": -0.57, "optB88-vdW": -0.72, "HSE06-D3(BJ)": -0.94, "spread": "0.37 eV (50%)"}, "desorption_barrier_of_the_by_product_eV": {"r²SCAN+rVV10": 0.41, "rev-vdW-DF2": 0.37, "optB88-vdW": 0.47, "HSE06-D3(BJ)": 0.44, "spread": "0.10 eV (24%)"}, "vibrations": "calculated and from the clean face and estimated", "log10_prefactor_per_second_at_400_C": 13.2}, "other_reactions": [{"equation": "MoO₂Cl₂ → MoO₂Cl* + Cl*", "doubts": ["Some of these results are doubtful; see the notes after them."], "notes_on_the_results": {"doubts": ["Its top is a constrained structure, and no saddle.", "At 400 °C its product mostly falls back.", "No top was located before its product, and none is given. A constrained structure beyond that product stands in for one in its rates, which would be about the same without it.", "Other bonds changed too, or an inhibitor was pushed up, and the energies include that."]}}, {"equation": "O–[C₃H₉Si]* + MoO₂Cl₂ → O–MoOCl₂(O[C₃H₉Si])*, where the inhibitor's group is in square brackets", "r²SCAN+rVV10": {"reaction_energy_eV": -1.46}}], "notes_on_the_results": {"doubts": ["D3's coefficients for Mo switch near these structures, by a step of about 0.12 eV for each such atom, so HSE06-D3(BJ)'s values are less sure."]}}}, "comparison": {"about": "These are calculated steps on ideal slabs, and no forecast of whether or where a film grows, even where the methods agree. A rule that we built on such steps called 22 of 50 published cases of selective deposition rightly (44%), where always saying “no selectivity” gets 25. What follows comes from the same states as the rates above. The precursor's uptake is how often an empty site gains it for at least a second. Where the bound molecule stays that long, every collision is assumed to count, less any that a calculated saddle before that state turns back. Otherwise it's the collisions times the chance of its likeliest reaction that leaves its central atom there. It has a range where a product can fall back or carry that atom off, or where the whole molecule, if it ignored its neighbours, would fill most sites but leaves within a second, as the further step that uses that state up takes a second or no time. Where r²SCAN+rVV10 has a by-product leave within that second, its calculated exit is the further step, and gives no range. By our own criterion the inhibitor stays where a lone molecule takes the layer's form within 100 s at 100 Pa, and then can't return to the gas within a second. A form that loses an H to a metal, or an acidic one to a bare metallic nitride's N or a metal's adsorbed O (whose hop to the metal is assumed), stays instead unless it's over 0.2 eV uphill in free energy, with that H adsorbed or gone as H₂ at 0.1 Pa, and always where we lack the H's energy. The layer is then taken to be complete, unless heat removes one of its molecules, or takes one over the top of a scission on a metal (other than a β hydrogen's), within a second, which may only thin it, and the precursor then has no rate. Nor has it where a form that wouldn't last crosses such a top, or loses one of two fragments other than H, sooner than it returns to the gas. Otherwise, where no form stays the surface is taken to be clean, though a few molecules may still break there, and where only another form does, whose layer wasn't calculated, the precursor has no rate. A layer is full by our own cut-off on what a further molecule gains, and a missing molecule's site is as it was before the inhibitor came. Further bonds, cross-links and reactions of a molecule's leftover ligands are left out, and only a few sorts of loss were searched. A form that has given off a by-product is assumed not to return, though on a hydroxylated oxide it might, by taking a neighbouring OH's proton.", "the_inhibitor's_fate": {"O-covered Mo": {"note": "These leave out a possible way of decomposing, which wasn't searched.", "r²SCAN+rVV10": ["stays", "has no known fate (its layer's energies and a lone molecule's disagree)", "doesn't stay"], "rev-vdW-DF2": ["stays", "has no known fate (its layer's energies and a lone molecule's disagree)", "doesn't stay"], "optB88-vdW": ["stays", "has no known fate (its layer's energies and a lone molecule's disagree)", "doesn't stay"]}, "HfO₂": {"r²SCAN+rVV10": ["stays", "thins or decomposes", "thins or decomposes"], "rev-vdW-DF2": ["stays", "thins or decomposes", "thins or decomposes"], "optB88-vdW": ["stays", "thins or decomposes", "thins or decomposes"], "HSE06-D3(BJ)": ["stays", "thins or decomposes", "thins or decomposes"], "ωB97M-V": ["stays", "thins or decomposes", "thins or decomposes"]}}, "log10_of_the_precursor's_uptake_on_O-covered Mo_over_that_on_HfO₂": {"without the inhibitor": {"r²SCAN+rVV10": [0.0, 0.0, -0.5], "rev-vdW-DF2": [0.0, -0.4, "-3.4 to 0.1"], "optB88-vdW": [0.0, -0.9, "-4.0 to 0.0"], "spread": [0.0, 0.9, 3.5]}}, "at_400_C": {"the inhibitor": "By r²SCAN+rVV10, on O-covered Mo the inhibitor has no known fate (its layer's energies and a lone molecule's disagree), and on HfO₂ it thins or decomposes. On HfO₂ heat removes a better-held molecule of the layer in about 10^-2 s (C₃H₉OSi* + H* → C₃H₁₀OSi, +2.3 eV). What that leaves can differ from the calculated gap.", "without the inhibitor": "By r²SCAN+rVV10, on O-covered Mo the precursor binds by 2.5 eV and stays, and is assumed to be taken up at every collision, which is an upper limit, as any barrier on its way in is left out. On O-covered Mo its bound state already has a bond far longer than in the gas, and so is partly reacted. On HfO₂ the precursor is taken up by reacting (O–H* + MoO₂Cl₂ → O–MoO₂Cl* + HCl), at very roughly 10^4 s⁻¹. On HfO₂ the top is approximate, so the rate is rough. Its calculated uptake is within tenfold on the two by all 3 methods. It's over 1 s⁻¹ on both by all 3 methods."}}}